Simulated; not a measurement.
{"step": "Al(CH3)2Cl* → Al(CH3)Cl* + CH3*", "covered_by": "Al*, 23 in the cell, or 15.7 a nm²", "face": "θ-CuAl₂(001)", "about": "Part of a network of reactions for the thermal atomic layer deposition of CuAl2 on itself. The slab was cut from the crystal at rev-vdW-DF2's lattice (a = 6.044, c = 4.870 Å), and is 7.1 Å thick, with its lowest 55% of atoms held and Al outermost. In rev-vdW-DF2 it had the lowest surface energy of 29 endings of 9 low-index faces that aren't polar, each in its smallest cell, at chemical potentials midway between those of the film's equilibria with its two neighbouring solids. In rev-vdW-DF2's tests of this slab with Cl, CO and an adatom, a finer k-mesh than the energies' moved an energy of adsorption by up to 0.07 eV (5.8%), a wider cell (where the site was the same) by 0.02 eV (1.8%), and more held layers by 0.10 eV (8.0%), where the percentages are of those energies' mean size. The film is taken to be this form of the crystal, though it may grow in another, or be amorphous.", "method": "Plane-wave PAW DFT in our DFT code. rev-vdW-DF2 made the structures and vibrations, from starts that learned potentials proposed, and r²SCAN+rVV10, optB88-vdW and RPBE are single points on those structures. optB88-vdW is close kin to rev-vdW-DF2, so their agreement shows little. RPBE has no dispersion, so it binds large fragments too weakly, to the slab and to each other. A star marks what is adsorbed. Energies are electronic, with no zero-point energy unless they say so. PET-MAD ran with D3 dispersion. The slab is Al64Cu24, with its lowest 48 atoms held, in a cell of 1.46 nm² by 27.5 Å, with a dipole correction. Its k-mesh is 3×3 for structures and 3×3 for energies, which are extrapolated from a Gaussian smearing of 0.2 eV. Each energy had a search for lower electronic states. rev-vdW-DF2's also tested for a magnet, and the other methods have spin only where it found one. In a bond or a structure the slab's atoms are marked (s) and the layer's (l), and z is from the slab's highest atom under the layer alone. Atoms count as bonded within 1.22 times the sum of their covalent radii plus 0.1 Å, and hollows of different stacking aren't told apart. Wavenumbers are with the slab held still, so by the reduced mass the stretch of a bond to one of its atoms is too low, by up to about half where that atom is much the lighter. The layer is held still too, so the stretch of a heavy atom's bond to one of its light atoms can be several times too low. The layer serves as the surface. Its atoms stay near their places in the lowest arrangement found in which all touch the slab, and none of the slab's moves by over about 1.8 Å. Each energy is taken against that layer alone. Whatever the equation names is added to the whole layer. Whether such a layer would form, or last at a process's temperature, isn't tested here. Each reactant and product is at its lowest found, in a cell of its own with the whole layer.", "the_layer_alone_in_rev-vdW-DF2": {"copies_by_their_bonds": {"Al to 4 Al and 1 Cu": 7, "Al to 1 Al": 6, "Al to 2 Al": 5, "Al to 3 Al": 3, "no bond to the slab": 2}, "contacts_of_bonding_length_between_copies": {"Al–Al": 59}}, "search": "The learned potential PET-MAD began 18 scans and 40 guesses with the bonds half made, and refined the lowest. DFT tried 3 of its lowest paths, and a lower one may exist. Moves between sites are taken to be faster than the step.", "known_errors": ["Against 15 barriers of small molecules on Ru, Rh, Ir and NiAl, derived from measurements (three are those of functionals that match molecular beams, one of them RPBE), the mean absolute error was 0.41 eV (46% of the mean size) in rev-vdW-DF2, 0.50 (55%) in r²SCAN+rVV10, 0.35 (39%) in optB88-vdW and 0.16 (18%) in RPBE. On average rev-vdW-DF2 put the 7 from the gas 0.56 eV (77%) too low, the 5 splittings on the surface 0.29 eV (31%) too low and the 3 recombinations 0.28 eV (22%) too high. In rev-vdW-DF2, 29 differences between them of over 0.2 eV (0.87 on average) were 58% off, and 86% had the right sign. So rev-vdW-DF2 missed our pass mark (0.2 eV and 25%, with differences under 50% off and 85% right in sign). RPBE met it. Trends between faces are barely tested. No measured case had a halogen, a precursor or a large ligand, or was on Mo or a silicide.", "In all 26 whole reactions that were checked against tabulated enthalpies (of metal halides, carbonyls and RuO₄), all four methods put the way from the gaseous precursor to the film too far uphill, by a mean 1.6 to 1.9 eV a molecule (47% to 57% of the mean size). Their spread doesn't show this error, and how it's shared among the steps is unknown.", "That check is of clean faces. Among spectators only two values were checked, water's binding among O on Ru and CO's barrier to burning among O on Rh (with 0.44 of a layer, against the measured 0.5), and the mean absolute error was 0.18 eV (20% of the mean size) in rev-vdW-DF2, 0.33 (37%) in r²SCAN+rVV10, 0.18 (21%) in optB88-vdW and 0.27 (30%) in RPBE. These are too few for a pass.", "A lower arrangement may exist. A fragment that is no step's reactant has seldom had such a start.", "Of 161 random states and tops on covered faces, a search twice as long from another seed found one lower by over 0.1 eV for 29 (18%), by 1.12 eV at most, and only a higher one for 25. It found one for 1 of the 2 that had none.", "In 14 random cases with no spin in the narrower cells, VASP's r²SCAN+rVV10 gave the saddles' heights over their two ends within 0.008 eV of this program's on average (1.0% of their mean size), and 0.04 eV at worst."], "outcome": "The top is a saddle that was converged on DFT's forces, with a negative curvature along its mode. DFT relaxations from its two sides gave the structures before and after it. Those could stop at 0.05 eV/Å, so either may be a shelf and no true minimum.", "top_above_the_reactants_eV": {"covered": {"rev-vdW-DF2": 0.2, "r²SCAN+rVV10": 0.14, "optB88-vdW": 0.25, "RPBE": 0.03, "range": "0.22 eV, 142% of their mean size (0.11 eV without RPBE)"}, "clean": {"rev-vdW-DF2": 0.34, "r²SCAN+rVV10": 0.31, "optB88-vdW": 0.4, "RPBE": 0.44}}, "top_above_the_free_molecule_eV": {"covered": {"rev-vdW-DF2": -0.99, "r²SCAN+rVV10": -1.2, "optB88-vdW": -0.99, "RPBE": -0.28, "range": "0.92 eV, 106% of their mean size (0.21 eV without RPBE)", "signs": "agree"}, "clean": {"rev-vdW-DF2": -0.98, "r²SCAN+rVV10": -1.14, "optB88-vdW": -0.99, "RPBE": -0.13}}, "rise_of_the_top_from_the_clean_face_eV": {"rev-vdW-DF2": -0.01, "r²SCAN+rVV10": -0.06, "optB88-vdW": 0.0, "RPBE": -0.15, "range": "0.15 eV, of values near zero (0.06 eV without RPBE)", "signs": "too near zero to tell"}, "rates": {"about": "By transition-state theory, at kT/h over the highest in free energy of the top and the two sides, with no tunnelling, diffusion or count of equivalent paths. Where two fragments meet, a constant is per site, and is to be multiplied by both coverages. The adsorbate's atoms vibrate harmonically on a rigid slab, with imaginary modes and those under 50 cm⁻¹ raised to that, which understates the entropy of what is loosely bound. They leave out the layer's own vibrations and the entropy of its arrangements. The products apart have no energy here, so no rise to them is counted.", "°C": [200, 300, 400], "forward": {"rev-vdW-DF2_zero_point_change_to_the_top_eV": -0.02, "rev-vdW-DF2_prefactor_over_the_top_at_300_°C_per_s": "2.9e+12", "log10_rate_constant_per_s": {"rev-vdW-DF2": [10.5, 10.9, 11.1], "r²SCAN+rVV10": [11.1, 11.3, 11.5], "optB88-vdW": [9.9, 10.4, 10.7], "RPBE": [12.2, 12.3, 12.3], "range": [2.3, 1.9, 1.6], "range_without_RPBE": [1.2, 0.9, 0.8]}}, "from_the_gas": {"about": "Of an ideal gas that is trapped at every collision, and then either leaves or takes this step, on 15 sites a nm².", "collisions_per_site_and_s_at_10_Pa": [8400.0, 7600.0, 7000.0], "log10_chance_per_collision": {"rev-vdW-DF2": [0.0, 0.0, 0.0], "r²SCAN+rVV10": [0.0, 0.0, 0.0], "optB88-vdW": [0.0, 0.0, 0.0], "RPBE": [-2.3, -2.7, -2.9], "range": [2.3, 2.7, 2.9], "range_without_RPBE": [0.0, 0.0, 0.0]}}}, "in_rev-vdW-DF2": {"apart": {"Al(CH3)2Cl*": "Al to 1 Al; Cl to 1 Al", "CH3*": "C to 1 Al"}, "along_the_path": {"before": {"eV_against_the_top_on_the_structures_mesh": -0.06, "parting_Al1–C2_Å": 2.2, "bonded": "Al to 2 Al; C to 1 Al; Cl to 1 Al"}, "top": {"eV_against_the_top_on_the_structures_mesh": 0.0, "parting_Al1–C2_Å": 2.68, "bonded": "Al to 2 Al; C to 1 Al; Cl to 1 Al"}, "after": {"eV_against_the_top_on_the_structures_mesh": -0.22, "parting_Al1–C2_Å": 4.05, "bonded": "Al to 3 Al; C to 1 Al; Cl to 1 Al"}}, "at_the_top": {"bonds_to_the_slab_Å": {"Al1–Al(l)": [2.56, 2.96], "C2–Al(l)": [2.03], "Cl10–Al(l)": [2.44]}, "own_bonds_Å": {"Al1–C6": 1.96, "Al1–Cl10": 2.3}, "bader_charge_e": -1.17, "bader_charges_e": {"Al1": 1.15, "C2": -0.77, "C6": -0.72, "Cl10": -0.88}, "work_function_eV": {"the_layer_alone": 4.32, "with_it": 4.1}, "wavenumbers_cm-1": "80i 51 66 70 96 108 116 131 158 167 222 326 427 562 601 620 647 660 1175 1191 1371 1393 1398 1405 2904 2932 2951 3005 3010 3017", "structure_Å": "Al1 0.00 0.00 4.74; C2 2.61 -0.12 5.33; H3 1.83 0.13 6.08; H4 3.45 0.54 5.62; H5 2.91 -1.16 5.52; C6 -0.68 0.84 6.37; H7 -0.46 0.24 7.27; H8 -1.78 0.93 6.29; H9 -0.28 1.85 6.51; Cl10 -0.06 -2.28 5.04; Al(l) 0.14 0.66 2.27; Al(l) 2.60 0.16 3.32; Al(l) -0.55 -2.42 2.66"}}, "run_times": ["a search for a fragment's layers with the learned potential PET-MAD (116 atoms): 3,541 s on 16 vCPUs (AMD EPYC).", "anneals by molecular dynamics, and relaxations with a learned potential, and not DFT (111 atoms): 121 s on one shared H100.", "relaxations with a learned potential, and not DFT (111 atoms): 2 s on one shared H100.", "rev-vdW-DF2 relaxation of a slab in our DFT code, 8 runs (111 atoms): 81 to 189 s each on 16 vCPUs (AMD EPYC).", "rev-vdW-DF2 single point on a slab in our DFT code, with a search for lower electronic states, 4 runs (111 to 121 atoms): 62 to 1,218 s each on 16 vCPUs (AMD EPYC, Intel Xeon).", "a search for a fragment's poses with the learned potential PET-MAD (121 atoms): 1,007 s on 16 vCPUs (AMD EPYC).", "a search for a step's saddles with the learned potential PET-MAD (121 atoms): 1,211 s on 16 vCPUs (AMD EPYC).", "rev-vdW-DF2 search for a saddle and its ends in our DFT code, with the learned potential PET-MAD choosing the steps (121 atoms): 4,523 s on 16 vCPUs (Intel Xeon).", "r²SCAN+rVV10 single point on a slab in our DFT code, with a search for lower electronic states, 2 runs (111 to 121 atoms): 134 to 195 s each on 16 vCPUs (AMD EPYC).", "optB88-vdW single point on a slab in our DFT code, with a search for lower electronic states, 2 runs (111 to 121 atoms): 56 to 148 s each on 16 vCPUs (AMD EPYC, Intel Xeon).", "RPBE single point on a slab in our DFT code, with a search for lower electronic states, 2 runs (111 to 121 atoms): 63 to 80 s each on 16 vCPUs (Intel Xeon).", "rev-vdW-DF2 force constants of an adsorbate by finite differences in our DFT code, 2 runs (121 atoms): 1,856 to 2,113 s each on 16 vCPUs (Intel Xeon)."]}